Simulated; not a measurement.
{"step": "CH3C(N)CH2O* → CH3C(N)CHO* + H*", "face": "Cu(111)", "about": "Part of a network of reactions for the thermal atomic layer deposition of Cu on itself. The slab was cut from the crystal at rev-vdW-DF2's lattice (a = 3.608 Å), and is 6.2 Å thick, with its lowest 50% of atoms held. In rev-vdW-DF2's tests of this slab with Cl, CO and an adatom, a finer k-mesh than the energies' moved an energy of adsorption by up to 0.02 eV (1.4%), a wider cell (where the site was the same) by 0.03 eV (2.2%), and more held layers by 0.04 eV (3.0%), where the percentages are of those energies' mean size.", "method": "Plane-wave PAW DFT in our DFT code. rev-vdW-DF2 made the structures and vibrations, from starts that learned potentials proposed, and r²SCAN+rVV10, optB88-vdW and RPBE are single points on those structures. optB88-vdW is close kin to rev-vdW-DF2, so their agreement shows little, and RPBE has no dispersion, so it binds large fragments too weakly. A star marks what is adsorbed. Each fragment is alone in its cell on a clean face, where a film that grows is crowded and rough. Energies are electronic, with no zero-point energy unless they say so. The slab is Cu64, with its lowest 32 atoms held, in a cell of 0.90 nm² by 25 Å, with a dipole correction. Its k-mesh is 2×2 shifted for structures and 4×4 shifted for energies, which are extrapolated from a Gaussian smearing of 0.2 eV. Each energy had a search for lower electronic states. rev-vdW-DF2's also tested for a magnet, and the other methods have spin only where it found one. Wavenumbers are with the slab held still, so by the reduced mass the stretch of a bond to one of its atoms is too low, by up to about half where that atom is much the lighter. Reactants and products are each at their lowest found, and apart, from runs that aren't among those timed here. Atoms count as bonded within 1.22 times the sum of their covalent radii plus 0.1 Å, and hollows of different stacking aren't told apart.", "search": "The learned potential PET-MAD began 18 scans and 40 guesses with the bonds half made, and refined the lowest, which it also tried at 24 other places. Another learned potential climbed from 32 copies of the lowest tops. DFT tried 3 of the lowest paths, and a lower one may exist. Moves between sites and conformers are taken to be faster than the step. One calculator jumped between all these structures, which is the likely cause of any warning on its trajectory's energy.", "known_errors": ["Against 15 barriers of small molecules on Ru, Rh, Ir and NiAl, derived from measurements (three are those of functionals that match molecular beams, one of them RPBE), the mean absolute error was 0.41 eV (46% of the mean size) in rev-vdW-DF2, 0.50 (55%) in r²SCAN+rVV10, 0.35 (39%) in optB88-vdW and 0.16 (18%) in RPBE. On average rev-vdW-DF2 put the 7 from the gas 0.56 eV (77%) too low, the 5 splittings on the surface 0.29 eV (31%) too low and the 3 recombinations 0.28 eV (22%) too high. In rev-vdW-DF2, 29 differences between them of over 0.2 eV (0.87 on average) were 58% off, and 86% had the right sign. So rev-vdW-DF2 missed our pass mark (0.2 eV and 25%, with differences under 50% off and 85% right in sign). RPBE met it. Trends between faces are barely tested. No measured case had a halogen, a precursor or a large ligand, or was on Mo or a silicide.", "A random 162 steps were searched again on PET-MAD alone, about three times as hard and from another seed. In rev-vdW-DF2 its top was over 0.1 eV lower (about 14% of a typical barrier) in 24, and that much higher in 11. Only 10 of the lower ones were converged saddles that lead to the products, and those were at most 0.5 eV lower.", "As a test of the program alone, VASP made r²SCAN+rVV10 single points on the same structures for 1099 steps of smaller fragments without spin. Its barriers differed from our DFT code's by a mean 0.004 eV (0.6% of their mean size), and by at most 0.03."], "outcome": "The top is a saddle that was converged on DFT's forces, with a negative curvature along its mode. DFT relaxations from its two sides gave the structures before and after it. Those could stop at 0.05 eV/Å, so either may be a shelf and no true minimum.", "top_above_the_reactants_eV": {"rev-vdW-DF2": 0.95, "r²SCAN+rVV10": 0.97, "optB88-vdW": 1.01, "RPBE": 1.07, "range": "0.12 eV, 12% of their mean size (0.06 eV without RPBE)"}, "reaction_energy_eV": {"rev-vdW-DF2": 0.16, "r²SCAN+rVV10": 0.2, "optB88-vdW": 0.19, "RPBE": 0.07, "range": "0.13 eV, 84% of their mean size (0.04 eV without RPBE)", "signs": "agree"}, "rates": {"about": "By transition-state theory, at kT/h over the highest in free energy of the top and the two sides, with no tunnelling, diffusion or count of equivalent paths. Where two fragments meet, a constant is per site, and is to be multiplied by both coverages. The adsorbate's atoms vibrate harmonically on a rigid slab, with imaginary modes and those under 50 cm⁻¹ raised to that, which understates the entropy of what is loosely bound.", "°C": [200, 300, 400], "forward": {"rev-vdW-DF2_zero_point_change_to_the_top_eV": -0.19, "rev-vdW-DF2_prefactor_over_the_top_at_300_°C_per_s": "2.7e+12", "log10_rate_constant_per_s": {"rev-vdW-DF2": [4.2, 5.7, 6.8], "r²SCAN+rVV10": [4.0, 5.5, 6.6], "optB88-vdW": [3.7, 5.2, 6.4], "RPBE": [3.0, 4.7, 5.9], "range": [1.2, 1.0, 0.9], "range_without_RPBE": [0.5, 0.5, 0.4]}}, "backward": {"rev-vdW-DF2_zero_point_change_to_the_top_eV": -0.06, "rev-vdW-DF2_prefactor_over_the_top_at_300_°C_per_s": "4.5e+12", "log10_rate_constant_per_s": {"rev-vdW-DF2": [4.8, 6.2, 7.2], "r²SCAN+rVV10": [5.0, 6.4, 7.3], "optB88-vdW": [4.5, 6.0, 7.0], "RPBE": [2.6, 4.4, 5.6], "range": [2.4, 2.0, 1.7], "range_without_RPBE": [0.5, 0.4, 0.3]}}}, "in_rev-vdW-DF2": {"apart": {"CH3C(N)CH2O*": "N to 3 Cu; O to 2 Cu", "CH3C(N)CHO*": "N to 3 Cu; O to 1 Cu", "H*": "H to 3 Cu"}, "along_the_path": {"before": {"eV_against_the_top_on_the_structures_mesh": -0.9, "parting_C7–H9_Å": 1.11, "bonded": "N to 3 Cu; O to 2 Cu"}, "top": {"eV_against_the_top_on_the_structures_mesh": 0.0, "parting_C7–H9_Å": 1.57, "bonded": "C to 1 Cu; N to 3 Cu; H to 1 Cu; O to 1 Cu"}, "after": {"eV_against_the_top_on_the_structures_mesh": -0.73, "parting_C7–H9_Å": 3.28, "bonded": "N to 3 Cu; H to 3 Cu; O to 1 Cu"}}, "at_the_top": {"bonds_to_the_slab_Å": {"C5–Cu(s)": [2.35], "N6–Cu(s)": [1.94, 1.95, 2.11], "H9–Cu(s)": [1.77], "O10–Cu(s)": [1.98]}, "own_bonds_Å": {"C1–C5": 1.5, "C5–N6": 1.31, "C5–C7": 1.51, "C7–O10": 1.28}, "bader_charge_e": -1.02, "bader_charges_e": {"C1": 0.01, "C5": 0.57, "N6": -1.2, "C7": 0.74, "O10": -1.12}, "work_function_eV": {"clean": 5.02, "with_it": 4.41}, "d_band_centre_of_the_bonded_atoms_when_clean_eV": -2.44, "largest_move_of_a_slab_atom_Å": 0.15, "wavenumbers_cm-1": "872i 89 98 116 125 212 250 281 354 391 468 491 638 765 858 911 968 978 1034 1136 1298 1338 1342 1407 1414 1478 2888 2927 2989 3011", "structure_Å": "C1 0.00 0.00 3.10; H2 0.95 0.49 3.38; H3 -0.55 -0.22 4.03; H4 0.21 -0.95 2.60; C5 -0.84 0.89 2.23; N6 -1.65 0.43 1.31; C7 -0.66 2.37 2.44; H8 -0.08 2.62 3.35; H9 0.54 2.36 1.43; O10 -1.50 3.25 2.02; Cu(s) -0.20 1.18 -0.02; Cu(s) -1.60 -1.12 0.13; Cu(s) -2.92 1.22 0.08; Cu(s) 1.02 3.35 0.04; Cu(s) -1.67 3.45 0.06"}}, "run_times": ["a search for a fragment's poses with the learned potential PET-MAD (74 atoms): 856 s on 16 vCPUs (Intel Xeon).", "a search for a step's saddles with the learned potential PET-MAD (74 atoms): 1,010 s on 16 vCPUs (AMD EPYC).", "rev-vdW-DF2 search for a saddle and its ends in our DFT code, with the learned potential PET-MAD choosing the steps (74 atoms): 699 s on 16 vCPUs (AMD EPYC).", "rev-vdW-DF2 relaxation of a slab in our DFT code (64 atoms): 33 s on 16 vCPUs (AMD EPYC).", "rev-vdW-DF2 single point on a slab in our DFT code, with a search for lower electronic states, 3 runs (64 to 74 atoms): 22 to 559 s each on 16 vCPUs (AMD EPYC, Intel Xeon).", "r²SCAN+rVV10 single point on a slab in our DFT code, with a search for lower electronic states, 2 runs (64 to 74 atoms): 210 to 211 s each on 16 vCPUs (AMD EPYC).", "optB88-vdW single point on a slab in our DFT code, with a search for lower electronic states, 2 runs (64 to 74 atoms): 73 to 142 s each on 16 vCPUs (Intel Xeon).", "RPBE single point on a slab in our DFT code, with a search for lower electronic states, 2 runs (64 to 74 atoms): 50 to 128 s each on 16 vCPUs (AMD EPYC, Intel Xeon).", "searches for saddles and their ends with a learned potential, and not DFT (74 atoms): 17 s on one shared H100.", "rev-vdW-DF2 force constants of an adsorbate by finite differences in our DFT code, 2 runs (74 atoms): 507 to 1,426 s each on 16 vCPUs (AMD EPYC, Intel Xeon)."]}